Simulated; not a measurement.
{"formula": "Pd5Au4Al4", "space_group": "I4/m", "property": "electric field gradients and quadrupole couplings", "method": {"name": "r²SCAN", "program": "our DFT code", "known_error": "These runs use's own PAW data, which differ from the ground state's."}, "notes": ["The gradients are for atoms at rest. Vzz is the tensor's principal value of largest size. A coupling is the size of eQVzz/h, for the isotope's tabulated quadrupole moment Q (Stone, IAEA, INDC(NDS)-0833, 2021). A site's number counts its element's sites in the structure's order.", "Spin–orbit coupling is left out, which can move the gradients at and beside Au. In our tests it moved some heavy elements' by next to nothing, and Bi's in Bi₂Se₃ by over half."], "caution": "Some of these results are doubtful; see the notes after them.", "values": {"sites": {"Pd1": {"Vzz_1e21_V_per_m2": -7.05, "asymmetry": 0.0, "isotope": "105Pd", "quadrupole_coupling_size_MHz": 112, "highest_NQR_line_MHz": 33.7}, "Pd2": {"Vzz_1e21_V_per_m2": -4.72, "asymmetry": 0.29, "isotope": "105Pd", "quadrupole_coupling_size_MHz": 75.3, "highest_NQR_line_MHz": 22.2}, "Au": {"Vzz_1e21_V_per_m2": 4.16, "asymmetry": 0.58, "Vzz_axis": "at right angles to c", "isotope": "197Au", "quadrupole_coupling_size_MHz": 55.0, "highest_NQR_line_MHz": 29.0}, "Al": {"Vzz_1e21_V_per_m2": 1.44, "asymmetry": 0.07, "isotope": "27Al", "quadrupole_coupling_size_MHz": 5.1, "highest_NQR_line_MHz": 1.53}}}, "structure": {"cell": {"a": 9.791, "c": 4.144}, "sites": [["Pd", "2a", 0, 0, 0], ["Pd", "8h", 0.316, 0.4071, 0], ["Au", "8h", 0.106, 0.6163, 0], ["Al", "8h", 0.1164, 0.2295, 0]], "relaxed_in": "r²SCAN", "starting_structure": "a calculated one from the Alexandria database"}, "ground_state": {"method": "r²SCAN", "program": "our DFT code", "energy_above_hull_meV_per_atom": 48, "magnetic_order": "none"}, "notes_on_the_results": {"notes": ["At Au, a coarser mesh of k-points changes the gradient by 12%.", "By Löwdin's projections in our DFT code, Au's d orbitals hold 9.64 electrons, and dxy + dx²−y² − (dxz + dyz)/2 − dz² is −0.01, with z along the axis of Vzz. These counts move charge from anions to cations, so they compare only between sites with like neighbours, and to about 0.03 electron. A positive imbalance makes Vzz more positive, but uneven p orbitals, which aren't counted, often outweigh it.", "The gradient at Pd1 and Pd2 is what is left of large parts that cancel. In our repeats of gradients over 0.3 × 10²¹ V/m² that passed our other checks, our DFT code's and VASP's sizes differed by over a quarter at 3 of 36 sites of Pd.", "The gradient at Au is less sure than the known error says. Those of linear gold(I) were 11 to 38% too small, and those of square-planar gold(III) up to 1.9 mm/s off, most of all where the measured one is near zero.", "At Pd1, Pd2 and Al, a coarser mesh of k-points may change the gradient by up to a quarter, or by 0.04 × 10²¹ V/m² where it is small."]}, "run_times": {"this_property": ["Our DFT code, r²SCAN single point with electric field gradients (13 atoms, 1,029 k-points): 1.9 min on 4 vCPUs (Intel Xeon).", "Our DFT code, r²SCAN single point with electric field gradients on a coarser k-mesh as a check (13 atoms, 648 k-points): 32 s on 4 vCPUs (Intel Xeon).", "Our DFT code, r²SCAN single point (13 atoms, 648 k-points): 18 s on 16 vCPUs (AMD EPYC).", "Together these used 15 vCPU-minutes."]}}